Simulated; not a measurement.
{"formula": "Cu10GaAl6", "space_group": "P-31m", "property": "Bader charges", "method": {"name": "r²SCAN, with Bader's analysis of the density", "program": "our DFT code", "known_error": "In our tests on over 100 crystals, our DFT code's and VASP's mean charges of an element differed by 0.01 e in the median, and by about 0.3 e at most, in perchlorates, where our DFT code's match a calculation with all the electrons."}, "notes": ["Sites are numbered by element in the order of the structure's list, and are given only where an element's atoms differ by 0.05 e or more.", "A Bader charge is not an oxidation state: in a salt it's usually smaller, and in an alloy it also counts how the atoms share the space.", "Our own script averages the atoms' charges, and gives any maximum of the density on a bond between two like atoms of a non-metal or metalloid to those atoms.", "Electrons between the atoms, as in an electride, count as an atom's unless the density has a maximum there."], "structure": {"cell": {"a": 7.113, "c": 5.059}, "sites": [["Cu", "2c", "1/3", "2/3", 0], ["Cu", "2d", "1/3", "2/3", 0.5], ["Cu", "6k", 0.3023, 0, 0.3316], ["Ga", "1a", 0, 0, 0], ["Al", "6k", 0.3559, 0, 0.8132]], "relaxed_in": "r²SCAN", "starting_structure": "a calculated one from the Alexandria database"}, "values": {"mean_charges_e": {"Cu": -0.85, "Ga": -0.66, "Al": 1.53}, "charges_of_unlike_sites_e": {"Cu1": -1.42, "Cu2": -0.18, "Cu3": -0.88}, "mean_basin_volumes_Å3": {"Cu": 15.7, "Ga": 18.4, "Al": 7.7}}, "ground_state": {"method": "r²SCAN", "program": "our DFT code", "energy_above_hull_meV_per_atom": 86, "magnetic_order": "none"}, "run_times": {"this_property": ["Our DFT code, r²SCAN single point with Bader charges (17 atoms, 490 k-points): 20 s on 16 vCPUs (AMD EPYC)."]}}